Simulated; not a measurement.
{"formula": "Sc6Fe2Co", "space_group": "Immm", "property": "magnetocrystalline anisotropy and orbital moments", "method": {"name": "r²SCAN with spin–orbit coupling, in the projected form, by second variation, summed by tetrahedra", "program": "dft", "known_error": "On 20 ferromagnetic metals in our tests, given their measured structures and orders, it had the measured easy direction for 16 and the anisotropy constant within a factor of two for 10, but another order can reverse its sign. r²SCAN has no unique form for spins that can tilt. On 60 random magnets with small cells, in the DFT code but with smearing, older PAW data and coarser k-meshes, the spin–orbit part in its multicollinear form, which we trust less, differed from the projected form's by a median of 21%, and had the other sign for 6. In the projected form, second variation came within 10% of self-consistent runs for 56 of the 58 of those that had both."}, "notes": ["These values belong to the calculated collinear order, which may well not be the real one, and another order would have others.", "The anisotropy field is 2K/M, the magnetic hardness is √(K/μ₀M²), and the bound on the energy product is for a coercivity as large as that field.", "The anisotropy is for 0 K, and includes the dipolar energy. We haven't tested the orbital moments against measurements.", "The remaining notes are on the crystal's structure and ground state.", "r²SCAN puts the magnetic metals Cr, Fe and Co too low in energy beside many of their compounds, so one that has been made can seem unstable, most of all where that element is among its competing phases.", "r²SCAN can give a metal moments that are too large, or that the real one lacks, and can choose the wrong order."], "structure": {"cell": {"a": 8.789, "b": 8.751, "c": 9.061}, "sites": [["Sc", "8l", 0, 0.1738, 0.2113], ["Sc", "8m", 0.3271, 0, 0.2552], ["Sc", "8n", 0.312, 0.2659, 0], ["Fe", "4e", 0.1333, 0, 0], ["Fe", "4g", 0, 0.3774, 0], ["Co", "2b", 0, 0.5, 0.5], ["Co", "2c", 0.5, 0.5, 0]], "relaxed_in": "r²SCAN", "starting_structure": "a calculated one from the Alexandria database"}, "values": {"anisotropy_constant_MJ_per_m3": 0.11, "anisotropy_energy_meV_per_magnetic_atom": 0.04, "easy_axis": "b", "hard_axis": "c", "direction_is_clear_of_the_k_point_error": true, "anisotropy_field_T": 1.2, "magnetic_hardness_parameter": 1.63, "bound_on_the_energy_product_kJ_per_m3": 10, "spin_magnetisation_T": 0.23, "orbital_moments_μB": {"spins along b": {"Sc1": 0.0, "Sc2": -0.007, "Sc3": -0.004, "Fe1": 0.051, "Fe2": 0.045, "Co1": 0.051, "Co2": 0.058}, "spins along a": {"Sc1": -0.004, "Sc2": -0.003, "Sc3": -0.004, "Fe1": 0.042, "Fe2": 0.043, "Co1": 0.05, "Co2": 0.046}}}, "ground_state": {"method": "r²SCAN", "program": "dft", "energy_above_hull_meV_per_atom": 112, "magnetic_order": "ferrimagnetic"}, "notes_on_the_results": {"notes": ["In the calculated order, spins are parallel out to 3.50 Å, and opposed in all of the Co1–Co2 pairs at 4.38 Å and in all of the Co2–Fe2 pairs at 4.52 Å. An element's sites are numbered as they come in the structure. The real crystal's pattern can be another.", "Spin–orbit coupling is added to the collinear state by second variation. In r²SCAN the spin moments within atomic spheres are Sc1 −0.20, Sc2 −0.22, Sc3 0.07, Fe1 2.39, Fe2 2.20, Co1 1.42, Co2 −1.23 μB. The magnetic atoms are taken to be those of Fe1, Fe2, Co1 and Co2.", "The easiest direction is b. Spins along a cost 0.040 meV per magnetic atom more, and along c, the hardest, 0.070. The barrier between the first two is K = 0.111 MJ/m³, to within about 0.017 from the k-points and how they are summed.", "In meV per magnetic atom, the energy along a less that along b is made of +0.0229 from spin–orbit coupling in second variation with smearing, +0.0122 from removing the smearing and +0.0050 from the dipolar fields between the atoms (without a sample's shape). Half the change in each element's spin–orbit energy is Sc −0.0013, Fe +0.0085, Co +0.0151. That splits what two elements cause together equally between them, and would add up to the first part if second order were exact. The shares leave out what removing the smearing adds, so they are at best a rough guide to which element causes the anisotropy.", "Orbital moments are means over a site's atoms, projected on orthogonalised (Löwdin) atomic orbitals, in second variation, and positive where parallel to the atom's spin.", "The dipolar part is summed over the spin density of the run without spin–orbit coupling. It leaves out each atom's field on itself, taking an atom to be all the points that lie nearest to it. With touching spheres as the atoms, it would be +0.0049 meV per magnetic atom, in place of +0.0050.", "In its projected form, r²SCAN sees the spin density only along the direction that is being tested, so a tilt of the spins away from that direction has no exchange field.", "The finest k-mesh has 864 points. The directions' energies are summed on it by tetrahedra, which have no smearing but converge more slowly with the k-mesh. The density, the spin and orbital moments and the elements' shares have a Gaussian smearing of 0.1 eV. The PAW data and the cutoff, of 561 eV, are the defaults of the DFT code."]}, "run_times": {"this_property": ["r²SCAN single point (18 atoms, 108 k-points, spin-polarised): 82 s on 8 vCPUs (Intel Xeon).", "NumPy and SciPy, dipolar sum over the spin density: 23 s on 8 vCPUs (Intel Xeon).", "r²SCAN single point with force-theorem magnetic anisotropy, continued from the converged state (18 atoms, 108 k-points, 864-point k-mesh for the non-self-consistent bands, spin-polarised): 9.1 min on 8 vCPUs (Intel Xeon).", "Together these used 87 vCPU-minutes."]}}